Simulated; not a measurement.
{"material": "amorphous Y₀.₇Ti₀.₃O₁.₆₅ on GaN", "family": "amorphous insulators on GaN and silicon carbide", "design": {"channel": "GaN", "host": "Y", "guest": "Ti", "share": 0.3, "nitrogen": 0}, "what": "one periodic stack of amorphous Y₀.₇Ti₀.₃O₁.₆₅ and GaN(0001), with two interfaces", "formula": "Ga120Ti12Y28H18N120O75", "method": "Quenched from the melt with the learned potential PET-MAD, and partly relaxed in r²SCAN with the channel's inner planes held. The barriers use this stack's line-up, HSE06 edges for the channel, and dielectric-dependent PBE0 edges for the vibrating glass. The channel is two mirrored halves, whose backs are capped with hydrogen and face each other across a gap.", "check_against_measurements": {"summary": "Barriers for holes were compared with 18 photoemission values from three groups, mostly of simple oxides on GaN. A change of insulator within one group's values was 0.63 eV off, against 1.03 eV for predicting no change, but among the metal oxides alone it was hardly better than predicting no change. Barriers for electrons failed the same check (1.6 eV off, no better than no change), and oxynitrides, the interface's own dipole and the other properties are unchecked.", "properties": {"barrier for holes": {"bar": "missed, with an error in a change of 0.63 eV, where 0.5 was allowed and predicting no change gives 1.03", "least_change_taken_as_resolved": "0.65 eV"}}, "failed": {"barrier for electrons": "an error in a change of 1.63 eV, against a bar of 0.50 and 1.60 for predicting no change"}}, "known_limit": "Against 12 measured cases on GaN and SiC, ten of this method's conduction edges were within about 0.8 eV, as often high as low. MgO's was about 3 eV too low, and that of an oxide of Al and Ti 1.5 eV too high. So a change in the barrier for electrons between insulators was no better than predicting none.", "caveats": ["By our own rule, a cell is partly crystallised if its cations' strongest Bragg peak is over half a perfect crystal's. Glassy ones have 0.15 to 0.4 of it, and some lie between.", "The hybrid's gaps of these glasses can miss those of real films by about 2 eV either way. Silica's is 9.9 eV against a measured 8.9 (Afanas'ev and Stesmans, 2000), and MgO's barriers on GaN are 2.3 eV for holes and 0.1 for electrons, against a measured 1.2 and 2.8 (Supardan and colleagues, 2019)."], "quench_ps": 13.8, "partly_crystallised": false, "strongest_bragg_peak_of_the_cations": 0.368, "barriers_ev": {"electrons": 1.536, "holes": 0.832}, "r2scan_gap_at_one_k_point_ev": 2.15, "largest_force_left_ev_angstrom": 0.073, "structure_from_learned_potential": {"lattice_angstrom": [[9.567, 5.524, 0.0], [-9.567, 5.524, 0.0], [0.0, 0.0, 45.332]], "sites_fractional": [["Ga", 0.0051, 0.4991, 0.619], ["Ga", 0.1637, 0.8327, 0.619], ["Ga", 0.0003, 0.9951, 0.6208], ["Ga", 0.1612, 0.3291, 0.6201], ["Ga", 0.3422, 0.6717, 0.6198], ["Ga", 0.3334, 0.1666, 0.618], ["Ga", 0.5008, 0.5001, 0.6202], ["Ga", 0.6712, 0.8345, 0.6152], ["Ga", 0.4962, 0.0031, 0.6174], ["Ga", 0.6666, 0.3337, 0.6191], ["Ga", 0.8338, 0.6633, 0.6186], ["Ga", 0.8247, 0.1611, 0.6189], ["N", 0.1714, 0.6684, 0.6053], ["N", 0.328, 0.9981, 0.6041], ["N", 0.1648, 0.1635, 0.6054], ["N", 0.3322, 0.4982, 0.6063], ["N", 0.5049, 0.8394, 0.6042], ["N", 0.5015, 0.3356, 0.6049], ["N", 0.6661, 0.663, 0.6042], ["N", 0.8387, 0.0014, 0.6043], ["N", 0.6634, 0.1683, 0.604], ["N", 0.8354, 0.4976, 0.6055], ["N", 0.9974, 0.8304, 0.6046], ["N", 0.9957, 0.3285, 0.6051], ["Ga", 0.1675, 0.6671, 0.5621], ["Ga", 0.3322, 0.9996, 0.5613], ["Ga", 0.1659, 0.1659, 0.5622], ["Ga", 0.3332, 0.4996, 0.5625], ["Ga", 0.5001, 0.834, 0.5612], ["Ga", 0.5005, 0.334, 0.5618], ["Ga", 0.6664, 0.6652, 0.5613], ["Ga", 0.8353, 0.001, 0.5615], ["Ga", 0.6666, 0.1672, 0.5613], ["Ga", 0.8337, 0.4995, 0.5619], ["Ga", 0.9997, 0.8335, 0.5617], ["Ga", 0.9996, 0.3326, 0.562], ["N", 0.0, 0.5, 0.5475], ["N", 0.1667, 0.8333, 0.5475], ["N", 0.0, 0.0, 0.5475], ["N", 0.1667, 0.3333, 0.5475], ["N", 0.3333, 0.6667, 0.5475], ["N", 0.3333, 0.1667, 0.5475], ["N", 0.5, 0.5, 0.5475], ["N", 0.6667, 0.8333, 0.5475], ["N", 0.5, 0.0, 0.5475], ["N", 0.6667, 0.3333, 0.5475], ["N", 0.8333, 0.6667, 0.5475], ["N", 0.8333, 0.1667, 0.5475], ["Ga", 0.0, 0.5, 0.5043], ["Ga", 0.1667, 0.8333, 0.5043], ["Ga", 0.0, 0.0, 0.5043], ["Ga", 0.1667, 0.3333, 0.5043], ["Ga", 0.3333, 0.6667, 0.5043], ["Ga", 0.3333, 0.1667, 0.5043], ["Ga", 0.5, 0.5, 0.5043], ["Ga", 0.6667, 0.8333, 0.5043], ["Ga", 0.5, 0.0, 0.5043], ["Ga", 0.6667, 0.3333, 0.5043], ["Ga", 0.8333, 0.6667, 0.5043], ["Ga", 0.8333, 0.1667, 0.5043], ["N", 0.1667, 0.6667, 0.4902], ["N", 0.3333, 1.0, 0.4902], ["N", 0.1667, 0.1667, 0.4902], ["N", 0.3333, 0.5, 0.4902], ["N", 0.5, 0.8333, 0.4902], ["N", 0.5, 0.3333, 0.4902], ["N", 0.6667, 0.6667, 0.4902], ["N", 0.8333, 1.0, 0.4902], ["N", 0.6667, 0.1667, 0.4902], ["N", 0.8333, 0.5, 0.4902], ["N", 0.0, 0.8333, 0.4902], ["N", 1.0, 0.3333, 0.4902], ["Ga", 0.1667, 0.6667, 0.4471], ["Ga", 0.3333, 1.0, 0.4471], ["Ga", 0.1667, 0.1667, 0.4471], ["Ga", 0.3333, 0.5, 0.4471], ["Ga", 0.5, 0.8333, 0.4471], ["Ga", 0.5, 0.3333, 0.4471], ["Ga", 0.6667, 0.6667, 0.4471], ["Ga", 0.8333, 1.0, 0.4471], ["Ga", 0.6667, 0.1667, 0.4471], ["Ga", 0.8333, 0.5, 0.4471], ["Ga", 0.0, 0.8333, 0.4471], ["Ga", 1.0, 0.3333, 0.4471], ["N", 0.0, 0.5, 0.4329], ["N", 0.1667, 0.8333, 0.4329], ["N", 0.0, 0.0, 0.4329], ["N", 0.1667, 0.3333, 0.4329], ["N", 0.3333, 0.6667, 0.4329], ["N", 0.3333, 0.1667, 0.4329], ["N", 0.5, 0.5, 0.4329], ["N", 0.6667, 0.8333, 0.4329], ["N", 0.5, 0.0, 0.4329], ["N", 0.6667, 0.3333, 0.4329], ["N", 0.8333, 0.6667, 0.4329], ["N", 0.8333, 0.1667, 0.4329], ["Ga", 0.0, 0.5, 0.3898], ["Ga", 0.1667, 0.8333, 0.3898], ["Ga", 0.0, 0.0, 0.3898], ["Ga", 0.1667, 0.3333, 0.3898], ["Ga", 0.3333, 0.6667, 0.3898], ["Ga", 0.3333, 0.1667, 0.3898], ["Ga", 0.5, 0.5, 0.3898], ["Ga", 0.6667, 0.8333, 0.3898], ["Ga", 0.5, 0.0, 0.3898], ["Ga", 0.6667, 0.3333, 0.3898], ["Ga", 0.8333, 0.6667, 0.3898], ["Ga", 0.8333, 0.1667, 0.3898], ["N", 0.1667, 0.6667, 0.3756], ["N", 0.3333, 1.0, 0.3756], ["N", 0.1667, 0.1667, 0.3756], ["N", 0.3333, 0.5, 0.3756], ["N", 0.5, 0.8333, 0.3756], ["N", 0.5, 0.3333, 0.3756], ["N", 0.6667, 0.6667, 0.3756], ["N", 0.8333, 1.0, 0.3756], ["N", 0.6667, 0.1667, 0.3756], ["N", 0.8333, 0.5, 0.3756], ["N", 0.0, 0.8333, 0.3756], ["N", 1.0, 0.3333, 0.3756], ["H", 0.3333, 1.0, 0.3531], ["H", 0.1667, 0.1667, 0.3531], ["H", 0.3333, 0.5, 0.3531], ["H", 0.5, 0.8333, 0.3531], ["H", 0.6667, 0.6667, 0.3531], ["H", 0.6667, 0.1667, 0.3531], ["H", 0.8333, 0.5, 0.3531], ["H", 0.0, 0.8333, 0.3531], ["H", 1.0, 0.3333, 0.3531], ["Ga", 0.9993, 0.496, 0.0007], ["Ga", 0.1635, 0.8315, 0.997], ["Ga", 0.998, 0.9968, 0.9992], ["Ga", 0.1625, 0.3214, 0.0001], ["Ga", 0.3242, 0.6607, 0.9994], ["Ga", 0.3373, 0.1674, 0.0014], ["Ga", 0.5025, 0.5039, 0.9999], ["Ga", 0.6666, 0.8321, 0.9981], ["Ga", 0.4981, 0.999, 0.0086], ["Ga", 0.6703, 0.3333, 0.0014], ["Ga", 0.8316, 0.6686, 0.9984], ["Ga", 0.8311, 0.1645, 0.0016], ["N", 0.1628, 0.6659, 0.0139], ["N", 0.3295, 0.9953, 0.0148], ["N", 0.1668, 0.159, 0.0152], ["N", 0.3307, 0.4969, 0.0134], ["N", 0.4968, 0.8292, 0.0131], ["N", 0.5041, 0.3371, 0.0143], ["N", 0.6663, 0.6691, 0.0143], ["N", 0.8304, 0.9967, 0.014], ["N", 0.6644, 0.1654, 0.0162], ["N", 0.8348, 0.5027, 0.0139], ["N", 0.9992, 0.8312, 0.0134], ["N", 0.9997, 0.3301, 0.0147], ["Ga", 0.1661, 0.6671, 0.0568], ["Ga", 0.3302, 0.9989, 0.0582], ["Ga", 0.166, 0.1654, 0.0575], ["Ga", 0.333, 0.4991, 0.0567], ["Ga", 0.5, 0.8305, 0.0577], ["Ga", 0.5006, 0.3344, 0.0573], ["Ga", 0.6672, 0.667, 0.057], ["Ga", 0.8333, 0.999, 0.057], ["Ga", 0.6682, 0.1683, 0.059], ["Ga", 0.8343, 0.5017, 0.0571], ["Ga", 1.0, 0.8331, 0.0564], ["Ga", 0.0008, 0.3335, 0.0575], ["N", 0.0, 0.5, 0.0714], ["N", 0.1667, 0.8333, 0.0714], ["N", 0.0, 0.0, 0.0714], ["N", 0.1667, 0.3333, 0.0714], ["N", 0.3333, 0.6667, 0.0714], ["N", 0.3333, 0.1667, 0.0714], ["N", 0.5, 0.5, 0.0714], ["N", 0.6667, 0.8333, 0.0714], ["N", 0.5, 0.0, 0.0714], ["N", 0.6667, 0.3333, 0.0714], ["N", 0.8333, 0.6667, 0.0714], ["N", 0.8333, 0.1667, 0.0714], ["Ga", 0.0, 0.5, 0.1146], ["Ga", 0.1667, 0.8333, 0.1146], ["Ga", 0.0, 0.0, 0.1146], ["Ga", 0.1667, 0.3333, 0.1146], ["Ga", 0.3333, 0.6667, 0.1146], ["Ga", 0.3333, 0.1667, 0.1146], ["Ga", 0.5, 0.5, 0.1146], ["Ga", 0.6667, 0.8333, 0.1146], ["Ga", 0.5, 0.0, 0.1146], ["Ga", 0.6667, 0.3333, 0.1146], ["Ga", 0.8333, 0.6667, 0.1146], ["Ga", 0.8333, 0.1667, 0.1146], ["N", 0.1667, 0.6667, 0.1287], ["N", 0.3333, 1.0, 0.1287], ["N", 0.1667, 0.1667, 0.1287], ["N", 0.3333, 0.5, 0.1287], ["N", 0.5, 0.8333, 0.1287], ["N", 0.5, 0.3333, 0.1287], ["N", 0.6667, 0.6667, 0.1287], ["N", 0.8333, 1.0, 0.1287], ["N", 0.6667, 0.1667, 0.1287], ["N", 0.8333, 0.5, 0.1287], ["N", 0.0, 0.8333, 0.1287], ["N", 1.0, 0.3333, 0.1287], ["Ga", 0.1667, 0.6667, 0.1719], ["Ga", 0.3333, 1.0, 0.1719], ["Ga", 0.1667, 0.1667, 0.1719], ["Ga", 0.3333, 0.5, 0.1719], ["Ga", 0.5, 0.8333, 0.1719], ["Ga", 0.5, 0.3333, 0.1719], ["Ga", 0.6667, 0.6667, 0.1719], ["Ga", 0.8333, 1.0, 0.1719], ["Ga", 0.6667, 0.1667, 0.1719], ["Ga", 0.8333, 0.5, 0.1719], ["Ga", 0.0, 0.8333, 0.1719], ["Ga", 1.0, 0.3333, 0.1719], ["N", 0.0, 0.5, 0.186], ["N", 0.1667, 0.8333, 0.186], ["N", 0.0, 0.0, 0.186], ["N", 0.1667, 0.3333, 0.186], ["N", 0.3333, 0.6667, 0.186], ["N", 0.3333, 0.1667, 0.186], ["N", 0.5, 0.5, 0.186], ["N", 0.6667, 0.8333, 0.186], ["N", 0.5, 0.0, 0.186], ["N", 0.6667, 0.3333, 0.186], ["N", 0.8333, 0.6667, 0.186], ["N", 0.8333, 0.1667, 0.186], ["Ga", 0.0, 0.5, 0.2292], ["Ga", 0.1667, 0.8333, 0.2292], ["Ga", 0.0, 0.0, 0.2292], ["Ga", 0.1667, 0.3333, 0.2292], ["Ga", 0.3333, 0.6667, 0.2292], ["Ga", 0.3333, 0.1667, 0.2292], ["Ga", 0.5, 0.5, 0.2292], ["Ga", 0.6667, 0.8333, 0.2292], ["Ga", 0.5, 0.0, 0.2292], ["Ga", 0.6667, 0.3333, 0.2292], ["Ga", 0.8333, 0.6667, 0.2292], ["Ga", 0.8333, 0.1667, 0.2292], ["N", 0.1667, 0.6667, 0.2433], ["N", 0.3333, 1.0, 0.2433], ["N", 0.1667, 0.1667, 0.2433], ["N", 0.3333, 0.5, 0.2433], ["N", 0.5, 0.8333, 0.2433], ["N", 0.5, 0.3333, 0.2433], ["N", 0.6667, 0.6667, 0.2433], ["N", 0.8333, 1.0, 0.2433], ["N", 0.6667, 0.1667, 0.2433], ["N", 0.8333, 0.5, 0.2433], ["N", 0.0, 0.8333, 0.2433], ["N", 1.0, 0.3333, 0.2433], ["H", 0.3333, 1.0, 0.2658], ["H", 0.1667, 0.1667, 0.2658], ["H", 0.3333, 0.5, 0.2658], ["H", 0.5, 0.8333, 0.2658], ["H", 0.6667, 0.6667, 0.2658], ["H", 0.6667, 0.1667, 0.2658], ["H", 0.8333, 0.5, 0.2658], ["H", 0.0, 0.8333, 0.2658], ["H", 1.0, 0.3333, 0.2658], ["Y", 0.4566, 0.0234, 0.8746], ["Y", 0.3184, 0.5973, 0.8687], ["O", 0.6614, 0.3262, 0.6618], ["O", 0.5872, 0.117, 0.7095], ["Y", 0.0974, 0.6626, 0.9269], ["O", 0.518, 0.5113, 0.6624], ["O", 0.4315, 0.1568, 0.7785], ["O", 0.6032, 0.0197, 0.8361], ["Y", 0.8428, 0.0319, 0.9321], ["Y", 0.1288, 0.3683, 0.7438], ["Y", 0.0048, 0.9186, 0.876], ["O", 0.7011, 0.7711, 0.794], ["Y", 0.0904, 0.7391, 0.7529], ["Ti", 0.6995, 0.4179, 0.877], ["Y", 0.4435, 0.3399, 0.7583], ["O", 0.8872, 0.2337, 0.9104], ["O", 0.8589, 0.6886, 0.7637], ["O", 0.8606, 0.9099, 0.8442], ["Y", 0.5824, 0.9246, 0.6834], ["O", 0.8226, 0.7726, 0.7056], ["O", 0.0052, 0.6638, 0.7067], ["O", 0.8097, 0.6807, 0.9584], ["O", 0.4394, 0.1529, 0.8401], ["O", 0.2471, 0.0385, 0.8892], ["Ti", 0.397, 0.6601, 0.7293], ["O", 0.2517, 0.3839, 0.8507], ["O", 0.9902, 0.0012, 0.959], ["O", 0.5632, 0.2546, 0.8936], ["O", 0.8236, 0.6547, 0.6599], ["O", 0.1555, 0.4585, 0.9023], ["O", 0.9924, 0.4773, 0.9594], ["O", 0.1234, 0.5875, 0.8478], ["Y", 0.2667, 0.0023, 0.8108], ["O", 0.1453, 0.3014, 0.6603], ["O", 0.7914, 0.8359, 0.905], ["O", 0.024, 0.5038, 0.6593], ["O", 0.7801, 0.1201, 0.6579], ["O", 0.3403, 0.3116, 0.913], ["O", 0.2919, 0.7736, 0.895], ["Y", 0.6145, 0.206, 0.8099], ["O", 0.7592, 0.0024, 0.7173], ["Y", 0.575, 0.577, 0.818], ["Ti", 0.8018, 0.497, 0.7687], ["Ti", 0.0341, 0.2793, 0.8853], ["O", 0.7693, 0.3772, 0.8446], ["O", 0.8458, 0.4483, 0.9084], ["O", 0.9406, 0.3112, 0.7152], ["Y", 0.7262, 0.8148, 0.7446], ["O", 0.5757, 0.4581, 0.8565], ["O", 0.0385, 0.1178, 0.8988], ["Y", 0.3058, 0.4684, 0.9364], ["Y", 0.9645, 0.416, 0.8191], ["O", 0.5645, 0.7107, 0.7074], ["O", 0.1207, 0.1901, 0.7163], ["Y", 0.7552, 0.179, 0.7423], ["O", 0.4781, 0.0229, 0.658], ["O", 0.479, 0.7151, 0.7634], ["O", 0.9268, 0.003, 0.7623], ["O", 0.9937, 0.972, 0.6624], ["Y", 0.3539, 0.2582, 0.8668], ["Y", 0.9216, 0.8674, 0.8016], ["Ti", 0.0958, 0.0574, 0.7467], ["Y", 0.1907, 0.103, 0.9342], ["O", 0.4729, 0.6526, 0.9073], ["O", 0.1689, 0.2891, 0.9612], ["O", 0.5156, 0.5187, 0.9588], ["O", 0.0662, 0.8316, 0.8349], ["O", 0.3544, 0.4602, 0.7284], ["O", 0.3758, 0.7093, 0.6592], ["O", 0.7418, 0.4084, 0.7334], ["Y", 0.5335, 0.3454, 0.936], ["O", 0.5868, 0.0315, 0.7723], ["O", 0.1159, 0.9333, 0.7178], ["O", 0.3229, 0.8669, 0.8396], ["O", 0.362, 0.1881, 0.6584], ["O", 0.2104, 0.2166, 0.7689], ["O", 0.6937, 0.3285, 0.9611], ["Y", 0.4693, 0.8156, 0.93], ["O", 0.9589, 0.2572, 0.8507], ["O", 0.6537, 0.8339, 0.9569], ["O", 0.4216, 0.221, 0.7144], ["O", 0.8053, 0.1651, 0.9622], ["Ti", 0.2064, 0.3001, 0.8113], ["O", 0.6713, 0.5392, 0.909], ["Y", 0.8577, 0.4474, 0.6908], ["O", 0.371, 0.1682, 0.9621], ["Ti", 0.0004, 0.8273, 0.6863], ["O", 0.5016, 0.7166, 0.8397], ["O", 0.0311, 0.7389, 0.8897], ["O", 0.1169, 0.9381, 0.7743], ["Ti", 0.6747, 0.6817, 0.677], ["O", 0.1753, 0.1338, 0.8282], ["Ti", 0.8445, 0.3384, 0.9383], ["Y", 0.6793, 0.9011, 0.8619], ["O", 0.3928, 0.8269, 0.7144], ["O", 0.3833, 0.4254, 0.7983], ["Ti", 0.6908, 0.6814, 0.931], ["O", 0.6377, 0.4442, 0.7891], ["O", 0.9886, 0.5683, 0.7833], ["O", 0.6103, 0.9782, 0.9004], ["O", 0.1992, 0.5842, 0.7298], ["Ti", 0.5071, 0.18, 0.6796], ["Y", 0.1974, 0.6836, 0.6827], ["Y", 0.4732, 0.8468, 0.8015], ["O", 0.1676, 0.8356, 0.9569], ["Ti", 0.1507, 0.7543, 0.8586], ["O", 0.2992, 0.8502, 0.7769], ["Y", 0.9465, 0.1363, 0.6848], ["Y", 0.3202, 0.3267, 0.6866], ["O", 0.138, 0.8244, 0.6599], ["Y", 0.4139, 0.0126, 0.7429], ["O", 0.6842, 0.8232, 0.6561], ["O", 0.8013, 0.3134, 0.7832], ["O", 0.0903, 0.3497, 0.7927], ["O", 0.3054, 0.6543, 0.9588]]}, "structure_after_r2scan": {"lattice_angstrom": [[9.567, 5.524, 0.0], [-9.567, 5.524, 0.0], [0.0, 0.0, 45.332]], "sites_fractional": [["Ga", 0.0051, 0.5, 0.6194], ["Ga", 0.1633, 0.8332, 0.6192], ["Ga", 0.0004, 0.996, 0.6208], ["Ga", 0.1621, 0.3298, 0.6198], ["Ga", 0.3417, 0.672, 0.6197], ["Ga", 0.3343, 0.1674, 0.6178], ["Ga", 0.5016, 0.5009, 0.6201], ["Ga", 0.6716, 0.8353, 0.6151], ["Ga", 0.4966, 0.0034, 0.6173], ["Ga", 0.6674, 0.3344, 0.6189], ["Ga", 0.8338, 0.6642, 0.6188], ["Ga", 0.8253, 0.1616, 0.6186], ["N", 0.1711, 0.6692, 0.6053], ["N", 0.3284, 0.9985, 0.6042], ["N", 0.1655, 0.1639, 0.6053], ["N", 0.3331, 0.499, 0.6062], ["N", 0.5053, 0.84, 0.6041], ["N", 0.5025, 0.3365, 0.6048], ["N", 0.6667, 0.6639, 0.6041], ["N", 0.8392, 0.0019, 0.6041], ["N", 0.6637, 0.1688, 0.6039], ["N", 0.8357, 0.4987, 0.6054], ["N", 0.9974, 0.8311, 0.6047], ["N", 0.9963, 0.3297, 0.6052], ["Ga", 0.1674, 0.6672, 0.5622], ["Ga", 0.3321, 0.9995, 0.5614], ["Ga", 0.1659, 0.166, 0.5622], ["Ga", 0.3333, 0.4997, 0.5625], ["Ga", 0.5001, 0.8342, 0.5613], ["Ga", 0.5008, 0.3343, 0.5618], ["Ga", 0.6665, 0.6653, 0.5614], ["Ga", 0.8355, 0.0011, 0.5615], ["Ga", 0.6666, 0.1673, 0.5613], ["Ga", 0.8338, 0.4997, 0.5621], ["Ga", 0.9997, 0.8336, 0.5619], ["Ga", 0.9996, 0.3329, 0.5622], ["N", 0.0, 0.5, 0.5475], ["N", 0.1667, 0.8333, 0.5475], ["N", 0.0, 0.0, 0.5475], ["N", 0.1667, 0.3333, 0.5475], ["N", 0.3333, 0.6667, 0.5475], ["N", 0.3333, 0.1667, 0.5475], ["N", 0.5, 0.5, 0.5475], ["N", 0.6667, 0.8333, 0.5475], ["N", 0.5, 0.0, 0.5475], ["N", 0.6667, 0.3333, 0.5475], ["N", 0.8333, 0.6667, 0.5475], ["N", 0.8333, 0.1667, 0.5475], ["Ga", 0.0, 0.5, 0.5043], ["Ga", 0.1667, 0.8333, 0.5043], ["Ga", 0.0, 0.0, 0.5043], ["Ga", 0.1667, 0.3333, 0.5043], ["Ga", 0.3333, 0.6667, 0.5043], ["Ga", 0.3333, 0.1667, 0.5043], ["Ga", 0.5, 0.5, 0.5043], ["Ga", 0.6667, 0.8333, 0.5043], ["Ga", 0.5, 0.0, 0.5043], ["Ga", 0.6667, 0.3333, 0.5043], ["Ga", 0.8333, 0.6667, 0.5043], ["Ga", 0.8333, 0.1667, 0.5043], ["N", 0.1667, 0.6667, 0.4902], ["N", 0.3333, 1.0, 0.4902], ["N", 0.1667, 0.1667, 0.4902], ["N", 0.3333, 0.5, 0.4902], ["N", 0.5, 0.8333, 0.4902], ["N", 0.5, 0.3333, 0.4902], ["N", 0.6667, 0.6667, 0.4902], ["N", 0.8333, 1.0, 0.4902], ["N", 0.6667, 0.1667, 0.4902], ["N", 0.8333, 0.5, 0.4902], ["N", 0.0, 0.8333, 0.4902], ["N", 1.0, 0.3333, 0.4902], ["Ga", 0.1667, 0.6667, 0.4471], ["Ga", 0.3333, 1.0, 0.4471], ["Ga", 0.1667, 0.1667, 0.4471], ["Ga", 0.3333, 0.5, 0.4471], ["Ga", 0.5, 0.8333, 0.4471], ["Ga", 0.5, 0.3333, 0.4471], ["Ga", 0.6667, 0.6667, 0.4471], ["Ga", 0.8333, 1.0, 0.4471], ["Ga", 0.6667, 0.1667, 0.4471], ["Ga", 0.8333, 0.5, 0.4471], ["Ga", 0.0, 0.8333, 0.4471], ["Ga", 1.0, 0.3333, 0.4471], ["N", 0.0, 0.5, 0.4329], ["N", 0.1667, 0.8333, 0.4329], ["N", 0.0, 0.0, 0.4329], ["N", 0.1667, 0.3333, 0.4329], ["N", 0.3333, 0.6667, 0.4329], ["N", 0.3333, 0.1667, 0.4329], ["N", 0.5, 0.5, 0.4329], ["N", 0.6667, 0.8333, 0.4329], ["N", 0.5, 0.0, 0.4329], ["N", 0.6667, 0.3333, 0.4329], ["N", 0.8333, 0.6667, 0.4329], ["N", 0.8333, 0.1667, 0.4329], ["Ga", 0.0, 0.5, 0.3898], ["Ga", 0.1667, 0.8333, 0.3898], ["Ga", 0.0, 0.0, 0.3898], ["Ga", 0.1667, 0.3333, 0.3898], ["Ga", 0.3333, 0.6667, 0.3898], ["Ga", 0.3333, 0.1667, 0.3898], ["Ga", 0.5, 0.5, 0.3898], ["Ga", 0.6667, 0.8333, 0.3898], ["Ga", 0.5, 0.0, 0.3898], ["Ga", 0.6667, 0.3333, 0.3898], ["Ga", 0.8333, 0.6667, 0.3898], ["Ga", 0.8333, 0.1667, 0.3898], ["N", 0.1667, 0.6667, 0.3756], ["N", 0.3333, 1.0, 0.3756], ["N", 0.1667, 0.1667, 0.3756], ["N", 0.3333, 0.5, 0.3756], ["N", 0.5, 0.8333, 0.3756], ["N", 0.5, 0.3333, 0.3756], ["N", 0.6667, 0.6667, 0.3756], ["N", 0.8333, 1.0, 0.3756], ["N", 0.6667, 0.1667, 0.3756], ["N", 0.8333, 0.5, 0.3756], ["N", 0.0, 0.8333, 0.3756], ["N", 1.0, 0.3333, 0.3756], ["H", 0.3333, 1.0, 0.3531], ["H", 0.1667, 0.1667, 0.3531], ["H", 0.3333, 0.5, 0.3531], ["H", 0.5, 0.8333, 0.3531], ["H", 0.6667, 0.6667, 0.3531], ["H", 0.6667, 0.1667, 0.3531], ["H", 0.8333, 0.5, 0.3531], ["H", 0.0, 0.8333, 0.3531], ["H", 1.0, 0.3333, 0.3531], ["Ga", 0.0009, 0.4983, 0.0007], ["Ga", 0.1639, 0.8326, 0.997], ["Ga", 0.9988, 0.9986, 0.9986], ["Ga", 0.1641, 0.3236, 0.9999], ["Ga", 0.3251, 0.6626, 0.9994], ["Ga", 0.3383, 0.1685, 0.0008], ["Ga", 0.5038, 0.5058, 0.9998], ["Ga", 0.6673, 0.8342, 0.998], ["Ga", 0.499, 0.0009, 0.0085], ["Ga", 0.6714, 0.3354, 0.0013], ["Ga", 0.8327, 0.671, 0.9981], ["Ga", 0.8336, 0.1674, 0.0015], ["N", 0.164, 0.6675, 0.014], ["N", 0.3303, 0.9971, 0.0147], ["N", 0.168, 0.1608, 0.0149], ["N", 0.3321, 0.4987, 0.0133], ["N", 0.4977, 0.831, 0.0131], ["N", 0.505, 0.3385, 0.0141], ["N", 0.6676, 0.6711, 0.0141], ["N", 0.8315, 0.9988, 0.0139], ["N", 0.6662, 0.1676, 0.0159], ["N", 0.836, 0.5046, 0.0137], ["N", 0.9998, 0.8332, 0.0133], ["N", 0.0018, 0.3327, 0.0147], ["Ga", 0.1661, 0.6673, 0.0568], ["Ga", 0.33, 0.9991, 0.058], ["Ga", 0.166, 0.1655, 0.0572], ["Ga", 0.333, 0.4993, 0.0566], ["Ga", 0.5001, 0.8306, 0.0576], ["Ga", 0.5007, 0.3346, 0.0571], ["Ga", 0.6674, 0.6673, 0.0568], ["Ga", 0.8335, 0.9992, 0.0568], ["Ga", 0.6684, 0.1686, 0.0588], ["Ga", 0.8344, 0.5021, 0.0569], ["Ga", 0.9998, 0.8333, 0.0562], ["Ga", 0.0012, 0.3339, 0.0574], ["N", 0.0, 0.5, 0.0714], ["N", 0.1667, 0.8333, 0.0714], ["N", 0.0, 0.0, 0.0714], ["N", 0.1667, 0.3333, 0.0714], ["N", 0.3333, 0.6667, 0.0714], ["N", 0.3333, 0.1667, 0.0714], ["N", 0.5, 0.5, 0.0714], ["N", 0.6667, 0.8333, 0.0714], ["N", 0.5, 0.0, 0.0714], ["N", 0.6667, 0.3333, 0.0714], ["N", 0.8333, 0.6667, 0.0714], ["N", 0.8333, 0.1667, 0.0714], ["Ga", 0.0, 0.5, 0.1146], ["Ga", 0.1667, 0.8333, 0.1146], ["Ga", 0.0, 0.0, 0.1146], ["Ga", 0.1667, 0.3333, 0.1146], ["Ga", 0.3333, 0.6667, 0.1146], ["Ga", 0.3333, 0.1667, 0.1146], ["Ga", 0.5, 0.5, 0.1146], ["Ga", 0.6667, 0.8333, 0.1146], ["Ga", 0.5, 0.0, 0.1146], ["Ga", 0.6667, 0.3333, 0.1146], ["Ga", 0.8333, 0.6667, 0.1146], ["Ga", 0.8333, 0.1667, 0.1146], ["N", 0.1667, 0.6667, 0.1287], ["N", 0.3333, 1.0, 0.1287], ["N", 0.1667, 0.1667, 0.1287], ["N", 0.3333, 0.5, 0.1287], ["N", 0.5, 0.8333, 0.1287], ["N", 0.5, 0.3333, 0.1287], ["N", 0.6667, 0.6667, 0.1287], ["N", 0.8333, 1.0, 0.1287], ["N", 0.6667, 0.1667, 0.1287], ["N", 0.8333, 0.5, 0.1287], ["N", 0.0, 0.8333, 0.1287], ["N", 1.0, 0.3333, 0.1287], ["Ga", 0.1667, 0.6667, 0.1719], ["Ga", 0.3333, 1.0, 0.1719], ["Ga", 0.1667, 0.1667, 0.1719], ["Ga", 0.3333, 0.5, 0.1719], ["Ga", 0.5, 0.8333, 0.1719], ["Ga", 0.5, 0.3333, 0.1719], ["Ga", 0.6667, 0.6667, 0.1719], ["Ga", 0.8333, 1.0, 0.1719], ["Ga", 0.6667, 0.1667, 0.1719], ["Ga", 0.8333, 0.5, 0.1719], ["Ga", 0.0, 0.8333, 0.1719], ["Ga", 1.0, 0.3333, 0.1719], ["N", 0.0, 0.5, 0.186], ["N", 0.1667, 0.8333, 0.186], ["N", 0.0, 0.0, 0.186], ["N", 0.1667, 0.3333, 0.186], ["N", 0.3333, 0.6667, 0.186], ["N", 0.3333, 0.1667, 0.186], ["N", 0.5, 0.5, 0.186], ["N", 0.6667, 0.8333, 0.186], ["N", 0.5, 0.0, 0.186], ["N", 0.6667, 0.3333, 0.186], ["N", 0.8333, 0.6667, 0.186], ["N", 0.8333, 0.1667, 0.186], ["Ga", 0.0, 0.5, 0.2292], ["Ga", 0.1667, 0.8333, 0.2292], ["Ga", 0.0, 0.0, 0.2292], ["Ga", 0.1667, 0.3333, 0.2292], ["Ga", 0.3333, 0.6667, 0.2292], ["Ga", 0.3333, 0.1667, 0.2292], ["Ga", 0.5, 0.5, 0.2292], ["Ga", 0.6667, 0.8333, 0.2292], ["Ga", 0.5, 0.0, 0.2292], ["Ga", 0.6667, 0.3333, 0.2292], ["Ga", 0.8333, 0.6667, 0.2292], ["Ga", 0.8333, 0.1667, 0.2292], ["N", 0.1667, 0.6667, 0.2433], ["N", 0.3333, 1.0, 0.2433], ["N", 0.1667, 0.1667, 0.2433], ["N", 0.3333, 0.5, 0.2433], ["N", 0.5, 0.8333, 0.2433], ["N", 0.5, 0.3333, 0.2433], ["N", 0.6667, 0.6667, 0.2433], ["N", 0.8333, 1.0, 0.2433], ["N", 0.6667, 0.1667, 0.2433], ["N", 0.8333, 0.5, 0.2433], ["N", 0.0, 0.8333, 0.2433], ["N", 1.0, 0.3333, 0.2433], ["H", 0.3333, 1.0, 0.2658], ["H", 0.1667, 0.1667, 0.2658], ["H", 0.3333, 0.5, 0.2658], ["H", 0.5, 0.8333, 0.2658], ["H", 0.6667, 0.6667, 0.2658], ["H", 0.6667, 0.1667, 0.2658], ["H", 0.8333, 0.5, 0.2658], ["H", 0.0, 0.8333, 0.2658], ["H", 1.0, 0.3333, 0.2658], ["Y", 0.4635, 0.0323, 0.8745], ["Y", 0.3224, 0.606, 0.8683], ["O", 0.6646, 0.3292, 0.6614], ["O", 0.5957, 0.125, 0.7093], ["Y", 0.0944, 0.6663, 0.9265], ["O", 0.5194, 0.5138, 0.662], ["O", 0.4396, 0.1659, 0.778], ["O", 0.611, 0.0294, 0.8365], ["Y", 0.838, 0.033, 0.932], ["Y", 0.1381, 0.3765, 0.7433], ["Y", 0.0088, 0.9271, 0.8765], ["O", 0.7005, 0.7714, 0.7949], ["Y", 0.0915, 0.7481, 0.7534], ["Ti", 0.7116, 0.4243, 0.877], ["Y", 0.4591, 0.3486, 0.7564], ["O", 0.8711, 0.233, 0.9086], ["O", 0.8605, 0.6958, 0.7633], ["O", 0.8712, 0.9309, 0.8443], ["Y", 0.5886, 0.9305, 0.6837], ["O", 0.8231, 0.7759, 0.7054], ["O", 0.0073, 0.6698, 0.707], ["O", 0.8136, 0.6867, 0.9581], ["O", 0.4491, 0.1623, 0.8398], ["O", 0.2494, 0.0473, 0.8888], ["Ti", 0.4015, 0.668, 0.729], ["O", 0.3209, 0.4306, 0.8441], ["O", 0.991, 0.0062, 0.9586], ["O", 0.5709, 0.2617, 0.8936], ["O", 0.8238, 0.6569, 0.66], ["O", 0.1611, 0.4591, 0.9016], ["O", 0.9961, 0.4819, 0.9595], ["O", 0.1319, 0.6013, 0.8471], ["Y", 0.2728, 0.0151, 0.8105], ["O", 0.1473, 0.3031, 0.6598], ["O", 0.7926, 0.8392, 0.9047], ["O", 0.0219, 0.5083, 0.6596], ["O", 0.7826, 0.1201, 0.6575], ["O", 0.3446, 0.3196, 0.9123], ["O", 0.2935, 0.7793, 0.8952], ["Y", 0.6235, 0.215, 0.8099], ["O", 0.7645, 0.0083, 0.7172], ["Y", 0.5623, 0.5767, 0.8188], ["Ti", 0.8049, 0.5056, 0.7695], ["Ti", 0.0287, 0.283, 0.8876], ["O", 0.7819, 0.3765, 0.8458], ["O", 0.859, 0.4628, 0.9093], ["O", 0.945, 0.3191, 0.7151], ["Y", 0.7289, 0.8192, 0.7451], ["O", 0.5957, 0.4658, 0.8554], ["O", 0.0349, 0.1228, 0.9002], ["Y", 0.3115, 0.475, 0.9363], ["Y", 0.9756, 0.4264, 0.8186], ["O", 0.5687, 0.7188, 0.7071], ["O", 0.1237, 0.1951, 0.7162], ["Y", 0.7627, 0.1845, 0.7426], ["O", 0.4822, 0.0257, 0.6578], ["O", 0.4859, 0.7303, 0.7627], ["O", 0.9276, 0.0104, 0.7627], ["O", 0.9936, 0.975, 0.6622], ["Y", 0.3677, 0.2714, 0.8659], ["Y", 0.9206, 0.8738, 0.8024], ["Ti", 0.098, 0.0637, 0.7474], ["Y", 0.1917, 0.1125, 0.9338], ["O", 0.474, 0.6583, 0.9072], ["O", 0.1731, 0.295, 0.9608], ["O", 0.5179, 0.5216, 0.9588], ["O", 0.072, 0.8461, 0.8352], ["O", 0.3606, 0.4678, 0.7265], ["O", 0.3734, 0.71, 0.6588], ["O", 0.738, 0.417, 0.7342], ["Y", 0.5345, 0.3488, 0.9355], ["O", 0.5933, 0.0402, 0.7726], ["O", 0.1147, 0.9381, 0.7182], ["O", 0.3285, 0.879, 0.8394], ["O", 0.3657, 0.1914, 0.6579], ["O", 0.218, 0.2242, 0.7683], ["O", 0.6948, 0.3328, 0.9608], ["Y", 0.4674, 0.82, 0.93], ["O", 0.005, 0.2843, 0.8499], ["O", 0.6541, 0.8393, 0.9569], ["O", 0.4239, 0.222, 0.7136], ["O", 0.8161, 0.1757, 0.9621], ["Ti", 0.2293, 0.3227, 0.8089], ["O", 0.6726, 0.5428, 0.9091], ["Y", 0.8576, 0.4544, 0.6915], ["O", 0.3724, 0.1702, 0.9615], ["Ti", 0.0013, 0.832, 0.6866], ["O", 0.5048, 0.7312, 0.8399], ["O", 0.0327, 0.7462, 0.8893], ["O", 0.1166, 0.9447, 0.7751], ["Ti", 0.6751, 0.6842, 0.677], ["O", 0.1999, 0.162, 0.8281], ["Ti", 0.846, 0.3447, 0.9388], ["Y", 0.683, 0.9074, 0.8619], ["O", 0.397, 0.8343, 0.7138], ["O", 0.3947, 0.4474, 0.7902], ["Ti", 0.6933, 0.6856, 0.9308], ["O", 0.6434, 0.4497, 0.7904], ["O", 0.9927, 0.5802, 0.7843], ["O", 0.6118, 0.9805, 0.9008], ["O", 0.2039, 0.5908, 0.7294], ["Ti", 0.5102, 0.1825, 0.6792], ["Y", 0.1991, 0.688, 0.6832], ["Y", 0.4768, 0.8559, 0.8016], ["O", 0.1675, 0.8359, 0.9571], ["Ti", 0.157, 0.7668, 0.8586], ["O", 0.3034, 0.861, 0.7768], ["Y", 0.9502, 0.1432, 0.685], ["Y", 0.3212, 0.3275, 0.6864], ["O", 0.1376, 0.8269, 0.6599], ["Y", 0.4215, 0.0197, 0.7427], ["O", 0.6842, 0.8243, 0.6558], ["O", 0.811, 0.3221, 0.7829], ["O", 0.1067, 0.3688, 0.7919], ["O", 0.3081, 0.6568, 0.9589]]}, "definitions": "The barrier for holes is the channel's valence edge less the insulator's, and that for electrons is the insulator's conduction edge less the channel's. By our own rule, the glass's valence edge passes over one filled level for every 20 anions, which in oxides usually puts it 0.2 to 0.7 eV under the highest, and with nitrogen can put it further. Its conduction edge passes over up to as many empty levels that are spread over fewer than ten atoms.", "run_times": ["r²SCAN and HSE06 on the channel's crystal (4 atoms): 11 s on 16 vCPUs (Intel Xeon).", "melt, quench and vibrations of the glass with PET-MAD, 6 runs (98 atoms): 1,587 to 1,662 s each on 4 vCPUs (AMD EPYC).", "r²SCAN relaxation of the glass in the DFT code, 6 runs (98 atoms): 84 to 285 s each on 16 vCPUs (AMD EPYC).", "levels of the glass in the DFT code, once with HSE06 and twice with dielectric-dependent PBE0, 6 runs (98 atoms): 215 to 351 s each on 16 vCPUs (AMD EPYC).", "melt and quench of the insulator on the channel with PET-MAD, 10 runs (283 atoms): 830 to 1,742 s each on 16 vCPUs (AMD EPYC, Intel Xeon).", "r²SCAN relaxation of the stack in the DFT code, 10 runs (373 atoms): 442 to 1,007 s each on 16 vCPUs (AMD EPYC, Intel Xeon)."]}